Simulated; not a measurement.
{"formula": "La2CoNi", "space_group": "Amm2", "property": "magnetic ground state among collinear orders", "method": {"name": "r²SCAN", "program": "dft", "known_error": "On metals of V to Ni other than oxides and halides in our tests, it told rightly whether a magnet has a net moment or is an antiferromagnet in 82 of 96, made strong magnets' net moments 14% too large on average, and gave moments to 13 of 22 that have no magnetic order. Its competing phases and elements may have used any of our builds. Put on one zero, their energies agreed within 0.13 meV per atom in nine of ten, but about one magnetic run in fifty ended in another state."}, "notes": ["The moments are spins alone, and a site's is that within a sphere whose radius is about 0.4 of its atom's shortest bond.", "A label such as La1 counts that element's sites, in the structure's order.", "r²SCAN puts the magnetic metals Cr, Fe and Co too low in energy beside many of their compounds, so one that has been made can seem unstable, most of all where that element is among its competing phases.", "Plain r²SCAN's moments in the antiferromagnetic metals that we tested were about right where the measured ones are large, but 1 to 2 μB too high where those are about 2 μB or less. Plain r²SCAN also gives moments, small or large, to many metals that have no magnetic order."], "caution": "Some of these results are doubtful; see the notes after them.", "values": {"magnetic_order": "antiferromagnetic", "kind_of_order_is_decided_in_this_method": true, "net_moment_μB_per_formula_unit": 0.0, "site_moments_μB": {"La1": [0.05, -0.05], "La2": [0.18, -0.18], "Co": [1.5, -1.5], "Ni": [0.2, -0.2]}, "list_of_orders": [{"order": "spins opposed in none of the Co–Co pairs at 3.92 Å, all at 3.97 Å and all at 6.44 Å", "energy_meV_per_magnetic_atom": -19.0}, {"order": "the ground state's order (spins opposed in none of the Co–Co pairs at 3.92 Å, none at 3.97 Å and all at 6.44 Å)", "energy_meV_per_magnetic_atom": -16.6}, {"order": "parallel spins", "energy_meV_per_magnetic_atom": 0}, {"order": "spins opposed in none of the Co–Co pairs at 3.92 Å, all at 3.97 Å and none at 6.44 Å", "energy_meV_per_magnetic_atom": 10.8}, {"order": "spins opposed in all of the Co–Co pairs at 3.92 Å, none at 3.97 Å and half at 6.44 Å", "energy_meV_per_magnetic_atom": 14.0}]}, "structure": {"cell": {"a": 3.967, "b": 3.932, "c": 12.358}, "sites": [["La", "2a", 0, 0, 0], ["La", "2b", 0.5, 0, 0.2696], ["Co", "2a", 0, 0, 0.6847], ["Ni", "2b", 0.5, 0, 0.5696]], "relaxed_in": "r²SCAN", "starting_structure": "a calculated one from the Alexandria database"}, "ground_state": {"method": "r²SCAN", "program": "dft", "energy_above_hull_meV_per_atom": 89}, "notes_on_the_results": {"notes": ["By their coarse meshes of k-points, the list's energies can be several meV off.", "Spins are parallel out to 5.59 Å, and opposed in all of the Co–Co pairs at 6.48 Å and in all at 7.60 Å. The spins form alternating (001) layers, 6.2 Å apart.", "This is the lowest state found from 12 collinear starts. The list's distances and energies, per Co, are from rougher runs with fewer k-points, on one structure close to the final one. With the two compared states relaxed and with the full k-points, this state lies 16.3 meV per Co below parallel spins. The order that is lowest in the list ends 7.5 meV per Co above this one. The list leaves out further states, from +64 up."]}}